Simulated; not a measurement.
{"formula": "Si", "crystal": "Si", "space_group": "Fd-3m", "property": "how much a point defect lowers the lattice thermal conductivity", "of": {"defect": "Cr on Si's site", "site": "8a (0.125, 0.125, 0.125)", "charge": 0, "unpaired_electrons": 2, "guest's_distance_from_that_site_in_r²SCAN_Å": 0.0, "masses_amu": {"Cr": 52.0, "Si": 28.1}, "1e20_per_cm3_as_percent_of_the_atoms": 0.2}, "series": ["Defects on Si's site in Si, at a charge of 0, as scatterers of heat", "Cr on Si's site in Si, at each charge, as a scatterer of heat", "Cr on Si's site in different crystals, at a charge of 0, as a scatterer of heat"], "method": {"programs": "VASP 6.6.1 for the forces, phono3py 4.13 for three-phonon scattering and the Boltzmann equation, FourPhonon 1.3 for four-phonon scattering, and our own scripts for the sum over the three lowest branches, isotope scattering (by Tamura's formula), relaxations, force constants and T-matrix", "steps": ["The defect's spin and starting structure were taken from a separate search of ours in VASP, among several structures. By that search's energies in r²SCAN, set against HSE06's band edges, this is its stable charge for Fermi levels from 0 to 1.06 eV above the valence-band top, in a gap of 1.14 eV.", "It was relaxed in r²SCAN in supercells of 64 and 216 sites, and from r²SCAN's structure in HSE06 and in PBEsol in 64, each at that method's own lattice constants, with its spin held. Since one k-point can distort a defect in the small supercell, r²SCAN relaxed it there with 4 symmetric ones, and the force that one alone then leaves was taken out of the other two methods' relaxations. Its distances and stretching constants are given for the large supercell in r²SCAN, and for the small one in the other two. ", "In each of those, force constants were calculated for the guest and its first neighbours, and for any far-moved or spin-bearing atoms and their neighbours, by moves of ±0.02 Å, with symmetry used for equivalent atoms. In r²SCAN's small supercell that was done for the nearest 17 atoms, out to about the second neighbours, and every method takes the outer ones' part from there. HSE06 and PBEsol take the change from the small supercell to the large one from r²SCAN. Further out, to about 11 Å, the change in the force constants comes from the defect's strain and the pure crystal's third-order constants.", "Each phonon's rate of scattering is the T-matrix's, which holds to all orders for one defect in an endless crystal (after Mingo and others, 2010). It's averaged over the defect's orientations, multiplied by the concentration, and added to the phonon's other rates. A rate that is given for a frequency is a weighted mean over the phonons within about 12% of it, each scaled to it as the fourth power (or within about 20% and as the square, for the pure crystal's). So near a sharp resonance it can be far from the rate at that very frequency. Mass and bonds interfere, so their separate parts don't add up to the whole. A resonance here is a frequency at which one scattering channel's phase shift rises through an odd multiple of π/2, where that channel scatters as strongly as it can. It may be sharp or very broad, and is counted only if the shift goes on by at least 0.1π before it falls back. The shifts are found with the crystal's spectrum smoothed over about 0.2% of its highest frequency, so a resonance that needs a sharper feature of that spectrum, such as a flat band's edge, isn't counted. In 200 tests on coarser grids of frequencies and wavevectors, 96% gave the same result within 3%. In the others the lowest resonance moved by up to 60%, or was found on only one grid.", "The pure crystal was relaxed in each method, at 0 K and with no thermal expansion. HSE06's was relaxed in r²SCAN with the hybrid's change in the forces and stress added, as found in a supercell of 64 atoms.", "Its harmonic force constants come from moving each atom by ±0.02 Å, in r²SCAN in a supercell of 216 atoms. HSE06's and PBEsol's are those, plus the method's own difference from r²SCAN in 64 atoms. Each supercell has one k-point, away from Γ, and a cutoff of 420 eV.", "Its third- and fourth-order constants were fitted to the forces in small, randomly shaken supercells, in r²SCAN and in PBEsol. HSE06 has no fit of its own. It takes r²SCAN's, with the third order multiplied by 1.02, the ratio of the two methods' cubic forces in one shaken supercell.", "The conductivity is the lattice's alone, with three-phonon, four-phonon and natural isotope scattering, and is a mean over directions unless one is named. Relaxation times were summed over a mesh of 29,791 wavevectors, except in the three lowest branches, which our own script summed over 6,000 distinct ones that crowd towards Γ. There the three- and four-phonon rates are interpolated, with the three-phonon ones near Γ calculated on meshes two and four times as fine. For longer waves than were calculated, both are taken to fall as the square of the frequency. What the full solution of the Boltzmann equation adds to the relaxation times' result was taken from a mesh of 9,261 wavevectors, and the tunnelling between branches was added."], "known_error": "This method missed our pass mark against measurements at 300 K. For 11 impurities that give few free carriers, r²SCAN's added thermal resistivity is typically off by a factor of 1.6, either way, where the mark was 1.5. The worst three are off by 2.5 to 3, and the conductivity itself typically by 22%. Of 21 pairs of their samples that differ clearly, 15 are in the right order. A twelfth impurity gave no result. The change in the force constants is cut off beyond the nearest atoms, in every method alike. Against r²SCAN's own forces for a frozen sound wave, on ten dopants, that put the bonds' part of the scattering off by about 10% in the middle of the acoustic band, and by a typical factor of 1.5 (2.7 at worst) at the lowest frequencies tested, either way. Against published calculations of 12 defects, r²SCAN's added resistivity is within 40% for nine. For three shallow dopants it's about two to four times smaller than theirs, which we haven't explained."}, "results": {"r²SCAN": {"mean_conductivity_at_300_K_W_per_m_K": {"pure": 159, "1e17 per cm³": 158, "1e18 per cm³": 155, "1e19 per cm³": 134, "1e20 per cm³": 79.7, "1e21 per cm³": 29.2}, "defects_per_cm3_that_lower_it_by": {"a tenth": 5.2e+18, "half": 1e+20}, "with_1e20_defects_per_cm3": {"fall_at_300_K_percent": 50, "added_thermal_resistivity_at_300_K_m_K_per_kW": 6.2, "conductivity_at_300_K_with_part_of_the_scattering_W_per_m_K": {"the change of mass alone": 125, "the change of the bonds alone": 89.0}, "other_conductivities_W_per_m_K": {"at 200 K": {"pure": 285, "with_defects": 117}, "at 400 K": {"pure": 110, "with_defects": 62.2}, "at 600 K": {"pure": 67.1, "with_defects": 43.6}, "with boundaries that limit free paths to 20 nm, at 300 K": {"pure": 17.9, "with_defects": 13.0}, "with boundaries that limit free paths to 100 nm, at 300 K": {"pure": 46.2, "with_defects": 24.9}, "with boundaries that limit free paths to 1000 nm, at 300 K": {"pure": 95.0, "with_defects": 41.4}}, "below_which_half_of_the_heat_is_carried_by_relaxation_times_at_300_K": {"frequency_THz": {"pure": 3.1}, "free_path_nm": {"pure": 370}}, "mean_scattering_rates_of_phonons_at_300_K_per_ns": {"1 THz": {"by_the_defects": 0.17, "by_their_mass_alone": 0.02, "by_their_bonds_alone": 0.15, "in_the_pure_crystal": 0.95}, "1.5 THz": {"by_the_defects": 1.0, "by_their_mass_alone": 0.11, "by_their_bonds_alone": 0.81, "in_the_pure_crystal": 2.5}, "2 THz": {"by_the_defects": 4.4, "by_their_mass_alone": 0.44, "by_their_bonds_alone": 3.0, "in_the_pure_crystal": 5.5}, "3 THz": {"by_the_defects": 260, "by_their_mass_alone": 5.3, "by_their_bonds_alone": 53, "in_the_pure_crystal": 14}, "4 THz": {"by_the_defects": 150, "by_their_mass_alone": 31, "by_their_bonds_alone": 160, "in_the_pure_crystal": 41}, "6 THz": {"by_the_defects": 110, "by_their_mass_alone": 20, "by_their_bonds_alone": 100, "in_the_pure_crystal": 53}}}, "lowest_resonance": {"frequency_THz": 3.0}, "the_guest's_neighbours": [{"to": "4 Si", "distance_Å": 2.41, "stretching_constant_eV_per_Å2": 7.2}], "Si's_neighbours_in_the_pure_crystal": [{"to": "4 Si", "distance_Å": 2.36, "stretching_constant_eV_per_Å2": 7.8}], "principal_stiffnesses_against_moving_that_atom_alone_eV_per_Å2": {"Cr": [10.9, 10.9, 10.9], "Si in the pure crystal": [13.8, 13.8, 13.8]}}, "HSE06": {"mean_conductivity_at_300_K_W_per_m_K": {"pure": 167, "1e17 per cm³": 167, "1e18 per cm³": 162, "1e19 per cm³": 138, "1e20 per cm³": 78.7, "1e21 per cm³": 27.4}, "defects_per_cm3_that_lower_it_by": {"a tenth": 4.3e+18, "half": 8.4e+19}, "with_1e20_defects_per_cm3": {"fall_at_300_K_percent": 53, "added_thermal_resistivity_at_300_K_m_K_per_kW": 6.7, "conductivity_at_300_K_with_part_of_the_scattering_W_per_m_K": {"the change of mass alone": 132, "the change of the bonds alone": 86.4}, "other_conductivities_W_per_m_K": {"at 200 K": {"pure": 302, "with_defects": 114}, "at 400 K": {"pure": 116, "with_defects": 62.2}, "at 600 K": {"pure": 70.9, "with_defects": 44.2}, "with boundaries that limit free paths to 20 nm, at 300 K": {"pure": 18.1, "with_defects": 13.1}, "with boundaries that limit free paths to 100 nm, at 300 K": {"pure": 46.6, "with_defects": 24.8}, "with boundaries that limit free paths to 1000 nm, at 300 K": {"pure": 97.0, "with_defects": 40.0}}, "below_which_half_of_the_heat_is_carried_by_relaxation_times_at_300_K": {"frequency_THz": {"pure": 3.0}, "free_path_nm": {"pure": 440}}, "mean_scattering_rates_of_phonons_at_300_K_per_ns": {"1 THz": {"by_the_defects": 0.21, "by_their_mass_alone": 0.02, "by_their_bonds_alone": 0.18, "in_the_pure_crystal": 0.88}, "1.5 THz": {"by_the_defects": 1.3, "by_their_mass_alone": 0.11, "by_their_bonds_alone": 1.0, "in_the_pure_crystal": 2.3}, "2 THz": {"by_the_defects": 7.4, "by_their_mass_alone": 0.43, "by_their_bonds_alone": 4.2, "in_the_pure_crystal": 5.0}, "3 THz": {"by_the_defects": 150, "by_their_mass_alone": 5.3, "by_their_bonds_alone": 210, "in_the_pure_crystal": 13}, "4 THz": {"by_the_defects": 140, "by_their_mass_alone": 31, "by_their_bonds_alone": 150, "in_the_pure_crystal": 39}, "6 THz": {"by_the_defects": 110, "by_their_mass_alone": 20, "by_their_bonds_alone": 110, "in_the_pure_crystal": 56}}}, "lowest_resonance": {"frequency_THz": 2.7}, "the_guest's_neighbours": [{"to": "4 Si", "distance_Å": 2.43, "stretching_constant_eV_per_Å2": 6.7}], "Si's_neighbours_in_the_pure_crystal": [{"to": "4 Si", "distance_Å": 2.35, "stretching_constant_eV_per_Å2": 8.1}], "principal_stiffnesses_against_moving_that_atom_alone_eV_per_Å2": {"Cr": [9.9, 9.9, 9.9], "Si in the pure crystal": [14.3, 14.3, 14.3]}}, "PBEsol": {"mean_conductivity_at_300_K_W_per_m_K": {"pure": 127, "1e17 per cm³": 127, "1e18 per cm³": 124, "1e19 per cm³": 108, "1e20 per cm³": 67.0, "1e21 per cm³": 25.5}, "defects_per_cm3_that_lower_it_by": {"a tenth": 5.5e+18, "half": 1.2e+20}, "with_1e20_defects_per_cm3": {"fall_at_300_K_percent": 47, "added_thermal_resistivity_at_300_K_m_K_per_kW": 7.1, "conductivity_at_300_K_with_part_of_the_scattering_W_per_m_K": {"the change of mass alone": 103, "the change of the bonds alone": 73.8}, "other_conductivities_W_per_m_K": {"at 200 K": {"pure": 231, "with_defects": 98.9}, "at 400 K": {"pure": 87.3, "with_defects": 51.6}, "at 600 K": {"pure": 52.9, "with_defects": 35.7}, "with boundaries that limit free paths to 20 nm, at 300 K": {"pure": 15.3, "with_defects": 11.3}, "with boundaries that limit free paths to 100 nm, at 300 K": {"pure": 36.2, "with_defects": 20.8}, "with boundaries that limit free paths to 1000 nm, at 300 K": {"pure": 73.1, "with_defects": 34.3}}, "below_which_half_of_the_heat_is_carried_by_relaxation_times_at_300_K": {"frequency_THz": {"pure": 2.6}, "free_path_nm": {"pure": 540}}, "mean_scattering_rates_of_phonons_at_300_K_per_ns": {"1 THz": {"by_the_defects": 0.27, "by_their_mass_alone": 0.025, "by_their_bonds_alone": 0.23, "in_the_pure_crystal": 1.1}, "1.5 THz": {"by_the_defects": 1.6, "by_their_mass_alone": 0.15, "by_their_bonds_alone": 1.3, "in_the_pure_crystal": 2.8}, "2 THz": {"by_the_defects": 8.5, "by_their_mass_alone": 0.61, "by_their_bonds_alone": 5.4, "in_the_pure_crystal": 6.3}, "3 THz": {"by_the_defects": 150, "by_their_mass_alone": 13, "by_their_bonds_alone": 200, "in_the_pure_crystal": 21}, "4 THz": {"by_the_defects": 120, "by_their_mass_alone": 30, "by_their_bonds_alone": 120, "in_the_pure_crystal": 66}, "6 THz": {"by_the_defects": 97, "by_their_mass_alone": 18, "by_their_bonds_alone": 93, "in_the_pure_crystal": 84}}}, "lowest_resonance": {"frequency_THz": 2.7}, "the_guest's_neighbours": [{"to": "4 Si", "distance_Å": 2.37, "stretching_constant_eV_per_Å2": 7.7}], "Si's_neighbours_in_the_pure_crystal": [{"to": "4 Si", "distance_Å": 2.35, "stretching_constant_eV_per_Å2": 7.7}], "principal_stiffnesses_against_moving_that_atom_alone_eV_per_Å2": {"Cr": [11.1, 11.1, 11.1], "Si in the pure crystal": [13.1, 13.1, 13.1]}}}, "agreement": "At 300 K, 1e20 of these defects per cm³ lower the mean conductivity by 50% in r²SCAN, 53% in HSE06 and 47% in PBEsol. So the methods agree closely on the added resistivity, whose largest value is 1.13 times the smallest. Beside that of the Si that it replaces, the guest's mean stiffness is 21% lower in r²SCAN, 31% lower in HSE06 and 16% lower in PBEsol. In every method the change of the bonds alone scatters more than that of mass. The lowest resonance is at 3.0 THz in r²SCAN, 2.7 THz in HSE06 and 2.7 THz in PBEsol.", "structure": {"host": {"cell_in_Å": {"r²SCAN": {"a": 5.44}, "HSE06": {"a": 5.432}, "PBEsol": {"a": 5.436}}, "sites_in_r²SCAN": [["Si", "8a", 0.125, 0.125, 0.125]], "origin_choice": 2, "starting_structure": "a measured one from the Crystallography Open Database"}, "the_guest's_place_in_r²SCAN_as_fractions_of_the_cell": [0.125, 0.125, 0.125], "nearby_atoms_in_r²SCAN_in_Å_from_the_guest_with_x_along_a_and_y_in_the_plane_of_a_and_b": [["Cr", 0.0, 0.0, 0.0], ["Si", 1.39, -1.39, 1.39], ["Si", 1.39, 1.39, -1.39], ["Si", -1.39, 1.39, 1.39], ["Si", -1.39, -1.39, -1.39], ["Si", 0.0, 2.73, 2.73], ["Si", 0.0, -2.73, -2.73], ["Si", -2.73, -2.73, 0.0], ["Si", -2.73, 0.0, 2.73], ["Si", 2.73, 2.73, 0.0], ["Si", 2.73, 0.0, -2.73], ["Si", 0.0, 2.73, -2.73], ["Si", -2.73, 0.0, -2.73], ["Si", -2.73, 2.73, 0.0], ["Si", 0.0, -2.73, 2.73], ["Si", 2.73, -2.73, 0.0], ["Si", 2.73, 0.0, 2.73]]}, "notes": {"on all the methods": ["These values are for this defect alone, spread at random, with no clusters or precipitates. The higher concentrations may be far more than the crystal can dissolve.", "Scattering by the defect's spin, or by its hopping between equivalent distortions, is left out.", "Spin–orbit coupling is left out.", "In r²SCAN, the added resistivity at 1e20 per cm³ changes by 2.2% without the finest mesh of wavevectors, by relaxation times, and by 1.4% if the second neighbours' own force constants come from the strain alone.", "In the small supercell, one k-point leaves a force of up to 0.11 eV/Å in r²SCAN on the structure that was relaxed with several. So the defect feels its periodic images strongly there, and the other methods' differences from r²SCAN are less sure.", "The pure crystal's own force constants and scattering rates were calculated once beforehand, in 83 core-hours, which the runs below leave out."], "on r²SCAN": ["Left free, it lost some of the symmetry of r²SCAN's structure in the small supercell, but gained only 1 meV by that. The single k-point lacks that symmetry too and is the likely cause, so it was relaxed again with the symmetry held, and that is the structure used."], "on PBEsol": ["Left free, it lost some of the symmetry of r²SCAN's structure in the small supercell, but gained under 1 meV by that. The single k-point lacks that symmetry too and is the likely cause, so it was relaxed again with the symmetry held, and that is the structure used."]}, "run_times": ["r²SCAN relaxation in VASP, 4 runs (64 to 216 atoms): 759 to 2,414 s each on 32 vCPUs (AMD EPYC).", "r²SCAN relaxation in VASP (64 atoms): 111 s on 16 vCPUs (AMD EPYC).", "r²SCAN force constants in VASP (64 atoms): 839 s on 16 vCPUs (AMD EPYC).", "the change in the force constants, and the supercell's stability, 4 runs: 2 s each on 4 vCPUs (AMD EPYC).", "r²SCAN force constants in VASP, 2 runs (216 atoms): 2,789 to 3,540 s each on 32 vCPUs (AMD EPYC).", "the change in the force constants, matched between the supercells, 3 runs: 1 to 2 s each on 4 vCPUs (Intel Xeon).", "the T-matrix, and the Boltzmann equation in phono3py, 3 runs: 315 to 414 s each on 16 vCPUs (AMD EPYC, Intel Xeon).", "the scattering's phase shifts, for any resonances, 3 runs: 63 to 84 s each on 16 vCPUs (AMD EPYC, Intel Xeon).", "HSE06 relaxation in VASP (64 atoms): 733 s on 16 vCPUs (Intel Xeon).", "HSE06 single point, with the orbitals' phases, in VASP (64 atoms): 389 s on 16 vCPUs (Intel Xeon).", "HSE06 force constants in VASP, 2 runs (64 atoms): 1,295 to 1,366 s each on 16 vCPUs (AMD EPYC).", "PBEsol relaxation in VASP, 2 runs (64 atoms): 149 to 158 s each on 16 vCPUs (AMD EPYC).", "PBEsol force constants in VASP (64 atoms): 418 s on 16 vCPUs (AMD EPYC)."]}